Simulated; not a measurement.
{"formula": "Sr2Pd4Ga3", "space_group": "Cmce", "property": "electric field gradients and quadrupole couplings", "method": {"name": "r²SCAN", "program": "our DFT code", "known_error": "In our tests on 74 crystals, 83 quadrupole couplings of various elements lay typically 10% from the measured ones, and within 25% four times in five, though small ones can be far off."}, "notes": ["The gradients are for atoms at rest. Vzz is the tensor's principal value of largest size. A coupling is the size of eQVzz/h, for the isotope's tabulated quadrupole moment Q (Stone, IAEA, INDC(NDS)-0833, 2021). A site's number counts its element's sites in the structure's order."], "caution": "Some of these results are doubtful; see the notes after them.", "structure": {"cell": {"a": 5.747, "b": 15.759, "c": 7.649}, "sites": [["Sr", "8f", 0, 0.1079, 0.4127], ["Pd", "8e", 0.25, 0.4346, 0.25], ["Pd", "8f", 0, 0.186, 0.0157], ["Ga", "4a", 0, 0, 0], ["Ga", "8e", 0.25, 0.2718, 0.25]], "relaxed_in": "r²SCAN", "starting_structure": "a calculated one from the Alexandria database"}, "values": {"sites": {"Sr": {"Vzz_1e21_V_per_m2": 1.48, "asymmetry": 0.04, "isotope": "87Sr", "quadrupole_coupling_size_MHz": 10.9, "highest_NQR_line_MHz": 1.82}, "Pd1": {"Vzz_1e21_V_per_m2": 9.11, "asymmetry": 0.56, "isotope": "105Pd", "quadrupole_coupling_size_MHz": 145, "highest_NQR_line_MHz": 41.4}, "Pd2": {"Vzz_1e21_V_per_m2": -4.55, "asymmetry": 0.39, "isotope": "105Pd", "quadrupole_coupling_size_MHz": 72.6, "highest_NQR_line_MHz": 21.2}, "Ga1": {"Vzz_1e21_V_per_m2": 6.91, "asymmetry": 0.96, "Vzz_axis": "at 87° to its shortest bond (to Pd)", "isotope": "69Ga", "quadrupole_coupling_size_MHz": 28.6, "highest_NQR_line_MHz": 16.4}, "Ga2": {"Vzz_1e21_V_per_m2": 4.69, "asymmetry": 0.37, "Vzz_axis": "along a", "isotope": "69Ga", "quadrupole_coupling_size_MHz": 19.4, "highest_NQR_line_MHz": 9.9}}}, "ground_state": {"method": "r²SCAN", "program": "our DFT code", "energy_above_hull_meV_per_atom": 62, "magnetic_order": "none"}, "notes_on_the_results": {"notes": ["By Löwdin's projections, Ga1's p orbital along the axis of Vzz holds 0.69 electrons, and the two across it 0.80 each on average; Ga2's p orbital along the axis of Vzz holds 0.64 electrons, and the two across it 0.75 each on average. These counts move charge from anions to cations, so they compare only between sites with like neighbours, and to about 0.03 electron. In our tests an imbalance of under 0.2 electron followed the gradient poorly.", "The gradient at Pd1 and Pd2 is what is left of large parts that cancel. In our repeats of gradients over 0.3 × 10²¹ V/m² that passed our other checks, our DFT code's and VASP's sizes differed by over a quarter at 3 of 36 sites of Pd and 12 of 55 of Pt.", "At Sr, Pd1 and Pd2, a coarser mesh of k-points may change the gradient by up to a quarter, or by 0.04 × 10²¹ V/m² where it is small.", "Where the asymmetry is near 1, Vzz's sign and axis say little."]}, "run_times": {"this_property": ["Our DFT code, r²SCAN single point with electric field gradients, 2 runs (18 atoms): 22 s (320 k-points) and 25 s (560 k-points) on 16 vCPUs.", "Our DFT code, r²SCAN single point (18 atoms, 320 k-points): 40 s on 16 vCPUs (Intel Xeon).", "Together these used 23 vCPU-minutes."]}}